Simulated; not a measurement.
{"series": "Ions by the loss of NMe3 from M(CO)4(NMe3), in the gas", "what_changes": "the central atom, M", "about": "These values are gathered from the members' own records, and the series may have further members that aren't given here. A pair of members is compared in the methods that have both. The methods disagree on it if two put it in opposite orders, each by more than any stated margin, and it's otherwise too close to tell if one is within that margin. Signs are counted likewise. A percentage is null where the mean size is within the margin. Agreement between methods doesn't show that they're right.", "quantities": [{"quantity": "the threshold at 0 K of dissociative ionisation, in eV", "methods_and_checks": ["A threshold is the least energy that an electron has to bring for the parts at rest, with no barrier or resonance calculated, and a negative one means that the step gives out energy. Single points in PySCF, in a triple-zeta basis with diffuse functions (quadruple zeta for CCSD(T)), on ωB97X-D3(BJ) structures, with a shared spin–orbit shift and, unless the value is vertical, zero-point energy. A member may never have been made. Each ion has the lowest form that any start reached. Other isomers weren't searched for, and may lie lower. The check that follows covers only the members that are marked as within it. On 16 measured thresholds of dissociative ionisation (of halomethanes, three hydrides and three carbonyls), ωB97M-V is off by a mean of 0.25 eV (2.1%), which passes the limit of 3% that was set beforehand, as do its trends."], "members": [{"member": "e⁻ + Cr(CO)4(NMe3) → Cr(CO)4⁺ + NMe3 + 2 e⁻", "note": "The methods disagree on the spin of Cr(CO)4⁺: the quartet is lower in PBE0-D3(BJ) and r²SCAN-D4, by up to 0.15 eV. The relaxed Cr(CO)4⁺ is taken as the sextet in every method. ωB97M-V lies 0.72 eV outside the other functionals' range for this value, so the main value is unsure. In smaller compounds of transition metals where it did so, CCSD(T) usually lay towards the others.", "ωB97M-V": 7.67, "PBE0-D3(BJ)": 8.39, "r²SCAN-D4": 9.27, "B2GP-PLYP-D3(BJ)": 9.74}, {"member": "e⁻ + W(CO)4(NMe3) → W(CO)4⁺ + NMe3 + 2 e⁻", "note": "ωB97M-V lies 0.40 eV outside the other functionals' range for this value, so the main value is unsure. In smaller compounds of transition metals where it did so, CCSD(T) usually lay towards the others.", "ωB97M-V": 9.56, "PBE0-D3(BJ)": 9.96, "r²SCAN-D4": 10.12, "B2GP-PLYP-D3(BJ)": 10.26}, {"member": "e⁻ + Fe(CO)4(NMe3) → Fe(CO)4⁺ + NMe3 + 2 e⁻", "note": "The methods disagree on the spin of Fe(CO)4⁺: the quartet is lower in ωB97M-V, by up to 0.05 eV. The relaxed Fe(CO)4⁺ is taken as the doublet in every method. ωB97M-V lies 0.31 eV outside the other functionals' range for this value, so the main value is unsure. In smaller compounds of transition metals where it did so, CCSD(T) usually lay towards the others. Its own record has more doubts.", "ωB97M-V": 7.98, "PBE0-D3(BJ)": 8.3, "r²SCAN-D4": 9.02, "B2GP-PLYP-D3(BJ)": 10.06}, {"member": "e⁻ + Ru(CO)4(NMe3) → Ru(CO)4⁺ + NMe3 + 2 e⁻", "note": "ωB97M-V lies 0.30 eV outside the other functionals' range for this value, so the main value is unsure. In smaller compounds of transition metals where it did so, CCSD(T) usually lay towards the others.", "ωB97M-V": 8.19, "PBE0-D3(BJ)": 8.49, "r²SCAN-D4": 8.82, "B2GP-PLYP-D3(BJ)": 8.97}], "agreement": {"margin": 0.05, "all methods": {"on_each_member's_sign": {"agree": 4, "disagree": 0}, "on_each_pair's_order": {"agree": 3, "disagree": 3}}, "PBE0-D3(BJ) against ωB97M-V": {"on_each_member's_sign": {"agree": 4, "disagree": 0}, "on_each_pair's_order": {"agree": 5, "disagree": 1}, "mean_difference": 0.435, "mean_absolute_difference_as_percent_of_the_mean_size": 5.2, "mean_absolute_difference_in_changes_between_members_as_percent_of_their_mean_size": 22.8}, "r²SCAN-D4 against ωB97M-V": {"on_each_member's_sign": {"agree": 4, "disagree": 0}, "on_each_pair's_order": {"agree": 3, "disagree": 3}, "mean_difference": 0.957, "mean_absolute_difference_as_percent_of_the_mean_size": 11.5, "mean_absolute_difference_in_changes_between_members_as_percent_of_their_mean_size": 60.0}, "B2GP-PLYP-D3(BJ) against ωB97M-V": {"on_each_member's_sign": {"agree": 4, "disagree": 0}, "on_each_pair's_order": {"agree": 4, "disagree": 2}, "mean_difference": 1.41, "mean_absolute_difference_as_percent_of_the_mean_size": 16.9, "mean_absolute_difference_in_changes_between_members_as_percent_of_their_mean_size": 92.3}}}, {"quantity": "the threshold at 0 K of dissociative attachment, with the electron on what remains, in eV", "methods_and_checks": ["A threshold is the least energy that an electron has to bring for the parts at rest, with no barrier or resonance calculated, and a negative one means that the step gives out energy. Single points in PySCF, in a triple-zeta basis with diffuse functions (quadruple zeta for CCSD(T)), on ωB97X-D3(BJ) structures, with a shared spin–orbit shift and, unless the value is vertical, zero-point energy. A member may never have been made. Each ion has the lowest form that any start reached. Other isomers weren't searched for, and may lie lower. Thresholds of attachment aren't checked against measurements."], "members": [{"member": "e⁻ + Cr(CO)4(NMe3) → Cr(CO)4⁻ + NMe3", "note": "In the reference determinant of B2GP-PLYP-D3(BJ), Cr(CO)4⁻ is a mixture of spins (⟨S²⟩ is 0.96, against 0.75 for a pure doublet), which makes B2GP-PLYP-D3(BJ) less sure.", "ωB97M-V": -0.09, "PBE0-D3(BJ)": -0.32, "r²SCAN-D4": -0.44, "B2GP-PLYP-D3(BJ)": 0.11}, {"member": "e⁻ + W(CO)4(NMe3) → W(CO)4⁻ + NMe3", "ωB97M-V": -0.13, "PBE0-D3(BJ)": -0.3, "r²SCAN-D4": -0.4, "B2GP-PLYP-D3(BJ)": -0.03}, {"member": "e⁻ + Fe(CO)4(NMe3) → Fe(CO)4⁻ + NMe3", "note": "The double hybrid lies 1.33 eV outside the other functionals' range for this value. Either side may be wrong, as where one determinant describes a species badly. In the reference determinant of B2GP-PLYP-D3(BJ), Fe(CO)4⁻ is a mixture of spins (⟨S²⟩ is 1.73, against 0.75 for a pure doublet), which makes B2GP-PLYP-D3(BJ) less sure.", "ωB97M-V": -0.9, "PBE0-D3(BJ)": -1.18, "r²SCAN-D4": -1.3, "B2GP-PLYP-D3(BJ)": 0.43}, {"member": "e⁻ + Ru(CO)4(NMe3) → Ru(CO)4⁻ + NMe3", "ωB97M-V": -0.65, "PBE0-D3(BJ)": -0.91, "r²SCAN-D4": -1.02, "B2GP-PLYP-D3(BJ)": -0.78}], "agreement": {"margin": 0.05, "all methods": {"on_each_member's_sign": {"agree": 1, "disagree": 2, "too_close_to_tell": 1}, "on_each_pair's_order": {"agree": 2, "disagree": 3, "too_close_to_tell": 1}}, "PBE0-D3(BJ) against ωB97M-V": {"on_each_member's_sign": {"agree": 4, "disagree": 0}, "on_each_pair's_order": {"agree": 5, "disagree": 0, "too_close_to_tell": 1}, "mean_difference": -0.235, "mean_absolute_difference_as_percent_of_the_mean_size": 53.1, "mean_absolute_difference_in_changes_between_members_as_percent_of_their_mean_size": 12.2}, "r²SCAN-D4 against ωB97M-V": {"on_each_member's_sign": {"agree": 4, "disagree": 0}, "on_each_pair's_order": {"agree": 5, "disagree": 0, "too_close_to_tell": 1}, "mean_difference": -0.348, "mean_absolute_difference_as_percent_of_the_mean_size": 78.5, "mean_absolute_difference_in_changes_between_members_as_percent_of_their_mean_size": 13.9}, "B2GP-PLYP-D3(BJ) against ωB97M-V": {"on_each_member's_sign": {"agree": 1, "disagree": 2, "too_close_to_tell": 1}, "on_each_pair's_order": {"agree": 2, "disagree": 3, "too_close_to_tell": 1}, "mean_difference": 0.375, "mean_absolute_difference_as_percent_of_the_mean_size": 99.4, "mean_absolute_difference_in_changes_between_members_as_percent_of_their_mean_size": 151.9}}}]}